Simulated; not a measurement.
{"formula": "Sc2CoAs", "space_group": "Amm2", "property": "Bader charges", "method": {"name": "r²SCAN, with Bader's analysis of the density", "program": "our DFT code", "known_error": "In our tests on over 100 crystals, our DFT code's and VASP's mean charges of an element differed by 0.01 e in the median, and by about 0.3 e at most, in perchlorates, where our DFT code's match a calculation with all the electrons."}, "notes": ["A Bader charge is not an oxidation state: in a salt it's usually smaller, and in an alloy it also counts how the atoms share the space.", "Our own script averages the atoms' charges, and gives any maximum of the density on a bond between two like atoms of a non-metal or metalloid to those atoms.", "Electrons between the atoms, as in an electride, count as an atom's unless the density has a maximum there.", "The remaining notes are on the crystal's structure and ground state.", "r²SCAN puts the magnetic metals Cr, Fe and Co too low in energy beside many of their compounds, so one that has been made can seem unstable, most of all where that element is among its competing phases.", "r²SCAN can give a metal moments that are too large, or that the real one lacks, and can choose the wrong order."], "structure": {"cell": {"a": 3.938, "b": 3.612, "c": 9.953}, "sites": [["Sc", "2a", 0, 0, 0], ["Sc", "2b", 0.5, 0, 0.2877], ["Co", "2a", 0, 0, 0.731], ["As", "2b", 0.5, 0, 0.5718]], "relaxed_in": "r²SCAN", "starting_structure": "a calculated one from the Alexandria database"}, "values": {"mean_charges_e": {"Sc": 1.51, "Co": -1.34, "As": -1.68}, "mean_basin_volumes_Å3": {"Sc": 11.6, "Co": 22.3, "As": 25.3}}, "ground_state": {"method": "r²SCAN", "program": "our DFT code", "energy_above_hull_meV_per_atom": 89, "magnetic_order": "antiferromagnetic"}, "run_times": {"this_property": ["Our DFT code, r²SCAN single point with Bader charges (8 atoms, 1,680 k-points, spin-polarised): 1.7 min on 16 vCPUs (AMD EPYC)."]}}